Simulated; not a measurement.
{"formula": "Ca2RhIn8", "space_group": "P4/mmm", "property": "Bader charges", "method": {"name": "r²SCAN, with Bader's analysis of the density", "program": "our DFT code", "known_error": "In our tests on over 100 crystals, our DFT code's and VASP's mean charges of an element differed by 0.01 e in the median, and by about 0.3 e at most, in perchlorates, where our DFT code's match a calculation with all the electrons."}, "notes": ["Sites are numbered by element in the order of the structure's list, and are given only where an element's atoms differ by 0.05 e or more.", "A Bader charge is not an oxidation state: in a salt it's usually smaller, and in an alloy it also counts how the atoms share the space.", "Our own script averages the atoms' charges, and gives any maximum of the density on a bond between two like atoms of a non-metal or metalloid to those atoms.", "Electrons between the atoms, as in an electride, count as an atom's unless the density has a maximum there."], "structure": {"cell": {"a": 4.656, "c": 12.226}, "sites": [["Ca", "2g", 0, 0, 0.307], ["Rh", "1a", 0, 0, 0], ["In", "2e", 0, 0.5, 0.5], ["In", "2h", 0.5, 0.5, 0.306], ["In", "4i", 0, 0.5, 0.1214]], "relaxed_in": "r²SCAN", "starting_structure": "a calculated one, made by putting other elements into a structure from the Materials Project or the Crystallography Open Database and relaxing it with the learned potential PET-OMat"}, "values": {"mean_charges_e": {"Ca": 1.29, "Rh": -1.0, "In": -0.2}, "charges_of_unlike_sites_e": {"In1": -0.4, "In2": -0.48, "In3": 0.05}, "mean_basin_volumes_Å3": {"Ca": 14.3, "Rh": 22.0, "In": 26.8}}, "ground_state": {"method": "r²SCAN", "program": "our DFT code", "energy_above_hull_meV_per_atom": 19, "magnetic_order": "none"}, "run_times": {"this_property": ["Our DFT code, r²SCAN single point with Bader charges (11 atoms, 324 k-points): 36 s on 4 vCPUs (AMD EPYC)."]}}